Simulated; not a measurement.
{"formula": "Cr3TeO8", "space_group": "P6_3mc", "property": "magnetic ground state among collinear orders", "method": {"name": "r²SCAN+U (U = 1 eV on Cr)", "program": "dft", "known_error": "On oxides and halides with a U in our tests, it told rightly whether a magnet has a net moment or is an antiferromagnet in 158 of 184, missed measured ordered moments by 0.3 μB on average, and gave an order to 10 of 11 that really have none."}, "notes": ["The moments are spins alone, and a site's is that within a sphere whose radius is about 0.4 of its atom's shortest bond.", "A label such as O1 counts that element's sites, in the structure's order.", "The values with spin–orbit coupling rest on a further run, with no atom moved and the spins started along c. All the others leave it out.", "In our tests on oxides, the gap in r²SCAN with a U missed measured ones by 0.5 eV on average, and was about as often too wide as too narrow."], "caution": "Some of these results are doubtful; see the notes after them.", "values": {"magnetic_order": "ferromagnetic", "kind_of_order_is_decided_in_this_method": false, "net_moment_μB_per_formula_unit": 8.0, "magnetisation_T": 0.69, "site_moments_μB": {"Cr": 2.21, "O1": -0.22, "O2": -0.03}, "with_spin_orbit": {"sizes_of_spin_moments_μB": {"Cr": 2.21, "O": {"from": 0.02, "to": 0.22}}, "net_spin_moment_μB_per_formula_unit": 8.0}, "without_it_on_the_same_k_points": {"sizes_of_spin_moments_μB": {"Cr": 2.21, "O": {"from": 0.02, "to": 0.22}}, "net_spin_moment_μB_per_formula_unit": 8.0}, "list_of_orders": [{"order": "parallel spins", "energy_meV_per_magnetic_atom": 0}, {"order": "spins opposed in none of the Cr–Cr pairs at 2.87 Å and half at 4.85 Å", "energy_meV_per_magnetic_atom": 1.1}, {"order": "spins opposed in none of the Cr–Cr pairs at 2.87 Å and all at 4.85 Å", "energy_meV_per_magnetic_atom": 2.1}, {"order": "spins opposed in 2/3 of the Cr–Cr pairs at 2.87 Å and none at 4.85 Å", "energy_meV_per_magnetic_atom": 2.8}]}, "structure": {"cell": {"a": 5.877, "c": 9.05}, "sites": [["Cr", "6c", 0.1706, 0.8294, 0], ["Te", "2b", "1/3", "2/3", 0.2774], ["O", "2a", 0, 0, 0.0806], ["O", "2b", "1/3", "2/3", 0.8953], ["O", "6c", 0.172, 0.828, 0.3845], ["O", "6c", 0.4783, 0.5217, 0.1311]], "relaxed_in": "r²SCAN+U (U = 1 eV on Cr)", "starting_structure": "a calculated one from the Alexandria database"}, "ground_state": {"method": "r²SCAN+U", "program": "dft", "energy_above_hull_meV_per_atom": 111}, "notes_on_the_results": {"notes": ["By their coarse meshes of k-points, the list's energies can be several meV off.", "The magnetic order is undecided, since the lowest states are too close to rank with confidence. One of them has opposed spins and no net moment, and the values are for another.", "This is the lowest state found from 15 collinear starts. The list's distances and energies, per Cr, are from rougher runs with fewer k-points, on the structure relaxed from parallel spins. In the rougher runs, an opposed order at +2.8 meV per Cr has a gap in r²SCAN+U that is 0.24 eV wider than parallel spins'. The list leaves out further states, from +4.3 up."]}}